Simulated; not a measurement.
{"formula": "Pd12Ag3Au", "space_group": "P4/mmm", "property": "plasma frequency and Fermi velocity", "method": {"name": "r²SCAN", "program": "The DFT code and BoltzTraP2 26.3.1", "known_error": "In our tests on 28 metals, its plasma frequencies missed the measured ones by 13% in the median and were mostly too high, most of all in the magnets Fe and FeSn, at 1.7 and 2.6 times the measured."}, "notes": ["These are the figures of the magnetic order that is given, and can change much with that order.", "The remaining notes are on the crystal's structure and ground state.", "r²SCAN can give a metal moments that are too large, or that the real one lacks, and can choose the wrong order."], "caution": "Some of these results are doubtful; see the notes after them.", "values": {"plasma_frequency_eV": null, "rms_fermi_velocity_1e5_m_per_s": null, "resistivity_times_mean_free_path_1e-16_ohm_m2": null, "spin_polarisation_of_current_percent": null}, "structure": {"cell": {"a": 3.956, "c": 15.824}, "sites": [["Pd", "1a", 0, 0, 0], ["Pd", "1b", 0, 0, 0.5], ["Pd", "2g", 0, 0, 0.2495], ["Pd", "4i", 0, 0.5, 0.1248], ["Pd", "4i", 0, 0.5, 0.3744], ["Ag", "1c", 0.5, 0.5, 0], ["Ag", "2h", 0.5, 0.5, 0.2495], ["Au", "1d", 0.5, 0.5, 0.5]], "relaxed_in": "r²SCAN", "starting_structure": "a calculated one from the Alexandria database"}, "ground_state": {"method": "r²SCAN", "program": "dft", "energy_above_hull_meV_per_atom": 10, "magnetic_order": "ferromagnetic"}, "notes_on_the_results": {"notes": ["The sums over the Fermi surface are at 300 K, without spin–orbit coupling. The plasma frequency is Drude's, unscreened. All electrons are taken to have one mean free path λ, which isn't calculated. Correlations that make electrons heavier are left out. The figures below failed a check, so they are only a guide, and aren't given as values.", "The plasma frequency is 5.78 eV in the ab plane and 5.57 along c, with a root mean square of 5.71. The root-mean-square velocity is 4.57 × 10⁵ m/s.", "The resistivity times λ is 8.55 × 10⁻¹⁶ Ω m² in the ab plane and 8.95 along c, with a harmonic mean of 8.68.", "The mean plasma frequency is 4.24 eV for the majority spin and 3.83 eV for the minority spin, which add in squares. In these sums the two spins have 0.38 and 0.55 states per eV and atom, with root-mean-square velocities of 5.31 and 3.98 × 10⁵ m/s. With one relaxation time, the current's spin polarisation is 10%, in favour of the majority spin.", "These figures aren't quite converged: between the two densest k-meshes that were used, the lowest, the middle and the highest plasma frequency differ by 0.21, 0.17 and 0.17 eV, and their root mean square by 3%.", "These figures fail our check of the slopes at some points, where the interpolated ones are about 6% too shallow."]}, "run_times": {"this_property": ["r²SCAN single point with band energies, 79 runs (16 atoms, 864 k-points, spin-polarised): from 52 s to 3.1 min (both of those: bands at 250 k-points) on 16 vCPUs, summing to 1.9 h.", "BoltzTraP2, band interpolation and Boltzmann transport, 5 runs (16 atoms): from 20 s (31 bands, 44 irreducible k-points) to 38 s (32 bands, 1,356 irreducible k-points) on 4 vCPUs (Intel Xeon), summing to 2.6 min.", "BoltzTraP2, band interpolation and Boltzmann transport, 2 runs (16 atoms, 32 bands): 1.8 min (3,750 irreducible k-points) and 10 min (10,008 irreducible k-points) on 32 vCPUs.", "Together these used 37 vCPU-hours."]}}